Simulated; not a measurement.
{"formula": "LiFeI4", "space_group": "P-42c", "property": "Bader charges", "method": {"name": "r²SCAN+U+rVV10 (U = 2.5 eV on Fe), with Bader's analysis of the density", "program": "our DFT code", "known_error": "In our tests on over 100 crystals, our DFT code's and VASP's mean charges of an element differed by 0.01 e in the median, and by about 0.3 e at most, in perchlorates, where our DFT code's match a calculation with all the electrons."}, "notes": ["A Bader charge is not an oxidation state: in a salt it's usually smaller, and in an alloy it also counts how the atoms share the space.", "Our own script averages the atoms' charges, and gives any maximum of the density on a bond between two like atoms of a non-metal or metalloid to those atoms.", "The values leave out spin–orbit coupling.", "The remaining notes are on the crystal's structure and ground state.", "In our tests on five chlorides and bromides, the gap in r²SCAN with a U was up to 1.5 eV too narrow.", "With spin–orbit coupling a gap in r²SCAN+U+rVV10 is usually too narrow, so it needn't be nearer the real one than the gap without.", "r²SCAN+U+rVV10 can choose the wrong magnetic order, or give one to a crystal that really has none."], "values": {"mean_charges_e": {"Li": 0.89, "Fe": 1.15, "I": -0.51}, "mean_basin_volumes_Å3": {"Li": 4.1, "Fe": 14.3, "I": 52.2}}, "structure": {"cell": {"a": 6.23, "c": 11.718}, "sites": [["Li", "2e", 0, 0, 0], ["Fe", "2b", 0.5, 0, 0.25], ["I", "8n", 0.2512, 0.2688, 0.6274]], "relaxed_in": "r²SCAN+U+rVV10 (U = 2.5 eV on Fe)", "starting_structure": "a calculated one, made by putting other elements into a structure from the Materials Project or the Crystallography Open Database and relaxing it with the learned potential PET-OMat"}, "ground_state": {"method": "r²SCAN+U+rVV10", "program": "our DFT code", "energy_above_hull_meV_per_atom": 64, "magnetic_order": "antiferromagnetic"}, "run_times": {"this_property": ["Our DFT code, r²SCAN+U+rVV10 single point with Bader charges (12 atoms, 100 k-points, spin-polarised): 36 s on 16 vCPUs (AMD EPYC)."]}}